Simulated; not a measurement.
{"formula": "ScPd8Ga2", "space_group": "C2/m", "property": "relaxed structure and formation energy", "method": {"name": "r²SCAN", "program": "dft", "known_error": "On alloys and other crystals with few anions or none in our tests, it missed measured formation enthalpies by 0.05 eV per atom and volumes by 1.5% on average. Its competing phases and elements may have used any of our builds. Put on one zero, their energies agreed within 0.13 meV per atom in nine of ten, but about one magnetic run in fifty ended in another state."}, "notes": ["A learned potential took the relaxation's first steps, and DFT finished it. No distortion of lower symmetry was looked for, except any that an order of spins or orbitals brings, so the crystal may be unstable against one.", "The hull is built from a list of measured and predicted phases of these elements, in the same method. Most of those were relaxed by a learned potential and then loosely by DFT, which in a few left the potential's cell as it was.", "In our tests the cohesive energies of 22 transition metals missed by 0.4 eV per atom on average, and a compound carries its elements' errors in proportion.", "The states at the Fermi level are averaged over about 0.1 eV.", "A label such as Pd1 counts that element's sites, in the structure's order.", "The formation energy is relative to hcp Sc (ferromagnetic in r²SCAN, unlike the real metal; the moments lower that metal by about 40 meV per Sc atom), fcc Pd (ferromagnetic in r²SCAN, unlike the real metal; the moments lower that metal by about 10 meV per Pd atom) and α-Ga.", "Our list of phases has no other structure of this formula, so none was compared."], "values": {"formation_energy_eV_per_atom": -0.615, "energy_above_hull_meV_per_atom": 63, "cohesive_energy_eV_per_atom": 4.48, "band_gap_eV": 0.0, "states_at_fermi_level_per_eV_per_atom": 0.39, "unenhanced_sommerfeld_coefficient_mJ_per_K2_per_mol_of_atoms": 0.91, "density_g_per_cm3": 10.32, "volume_Å3_per_atom": 15.15, "magnetic_order": "none", "dimensions_of_bonding": 3, "is_polar": false, "nearest_neighbours_Å": {"Pd–Ga": 2.47, "Sc–Pd": 2.63}, "neighbours": {"Sc": "12 Pd at 2.63 to 2.91 Å [cuboctahedron]", "Pd1": "3 Ga (2 at 2.56 and 1 at 2.86 Å), 9 Pd at 2.75 to 3.12 Å and 1 Sc at 2.80 Å", "Pd2": "3 Ga (1 at 2.47 and 2 at 2.86 Å), 1 Sc at 2.63 Å and 8 Pd at 2.74 to 2.87 Å [cuboctahedron]", "Pd3": "3 Ga (1 at 2.60 and 2 at 2.64 Å), 7 Pd at 2.79 to 2.95 Å and 2 Sc at 2.91 Å", "Pd4": "1 Ga at 2.59 Å, 9 Pd at 2.71 to 2.99 Å and 2 Sc at 2.87 Å", "Ga": "10 Pd at 2.47 to 2.86 Å"}, "shortest_distances_of_other_pairs_Å": {"Ga–Ga": 3.28, "Sc–Ga": 3.68}, "lowest_mixture_of_other_formulas": [{"formula": "Pd13Ga5", "space_group": "C2/m", "share_of_atoms": 0.545, "formation_energy_eV_per_atom": -0.558, "structure_is_from": "the Materials Project"}, {"formula": "ScPd3", "space_group": "Pm-3m", "share_of_atoms": 0.364, "formation_energy_eV_per_atom": -0.867, "structure_is_from": "the Materials Project"}, {"formula": "Pd2Ga", "space_group": "Pnma", "share_of_atoms": 0.091, "formation_energy_eV_per_atom": -0.645, "structure_is_from": "the Materials Project"}], "energy_above_that_mixture_meV_per_atom": 63}, "structure": {"cell": {"a": 13.644, "b": 4.121, "c": 6.394, "beta": 112}, "sites": [["Sc", "2a", 0, 0, 0], ["Pd", "4i", 0.1057, 0, 0.4696], ["Pd", "4i", 0.1788, 0, 0.9325], ["Pd", "4i", 0.3454, 0, 0.7776], ["Pd", "4i", 0.4601, 0, 0.2711], ["Ga", "4i", 0.2854, 0, 0.3414]], "relaxed_in": "r²SCAN", "before_relaxation": {"source": "a calculated one from the Alexandria database", "space_group": "C2/m", "cell": {"a": 13.765, "b": 4.157, "c": 6.452, "beta": 111.82}, "sites": [["Sc", "2a", 0, 0, 0], ["Pd", "4i", 0.1049, 0, 0.4691], ["Pd", "4i", 0.1786, 0, 0.9321], ["Pd", "4i", 0.3459, 0, 0.7789], ["Pd", "4i", 0.4602, 0, 0.2707], ["Ga", "4i", 0.2851, 0, 0.3412]]}}, "notes_on_the_results": {"notes": ["No lower state came from starting with parallel spins."]}, "run_times": {"relaxation_and_ground_state": ["The learned potential PET-MAD, first guess at the structure, which DFT may not use (11 atoms): 14 s on 4 vCPUs (AMD EPYC).", "r²SCAN single point, 2 runs (11 atoms): 16 s (72 k-points, spin-polarised) and 20 s (192 k-points, light settings) on 4 vCPUs (Intel Xeon).", "r²SCAN single point, 3 runs (11 atoms): from 5 s (192 k-points, spin-polarised, light settings) to 12 s (560 k-points) on 16 vCPUs (AMD EPYC), summing to 25 s.", "r²SCAN relaxation (11 atoms, 243 k-points, 6 steps): 12 s on 16 vCPUs (AMD EPYC).", "r²SCAN single point with band energies (11 atoms, 270 k-points, bands at 348 k-points): 28 s on 16 vCPUs (Intel Xeon).", "Together these used 21 vCPU-minutes."]}}